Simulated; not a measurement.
{"formula": "SrGa2Te4", "space_group": "I422", "property": "electronic permittivity and Born charges", "method": {"name": "HSE06 perturbation theory, with the ions held, on the structure from r²SCAN+rVV10", "program": "dft", "known_error": "In our tests of HSE06 on 19 crystals without moments, the electronic permittivity was typically 2% from the measured one, and at worst 35% too low."}, "notes": ["The indices and the reflectance, at normal incidence, hold well below the gap and above the vibrations, and the polarisability is by Clausius and Mossotti's relation. A single permittivity is a mean over directions, and the single index and the reflectance follow from the mean electronic permittivity. The principal indices are listed lowest first, and the birefringence is their spread.", "Tensors have x along a and y in the plane of a and b, and a Born tensor is that of the atom at its site's listed position, with a row for each direction of the field.", "The structure's stability wasn't tested in HSE06.", "The values leave out spin–orbit coupling.", "The remaining notes are on the crystal's structure and ground state.", "Without spin–orbit coupling, a narrow gap in r²SCAN+rVV10 of a compound of Sb, Te, Hg or Tl can be too wide as well as too narrow.", "With spin–orbit coupling a gap in r²SCAN+rVV10 is usually too narrow, so it needn't be nearer the real one than the gap without."], "caution": "Some of these results are doubtful; see the notes after them.", "structure": {"cell": {"a": 8.256, "c": 6.685}, "sites": [["Sr", "2a", 0, 0, 0], ["Ga", "4c", 0, 0.5, 0], ["Te", "8j", 0.1747, 0.6747, 0.25]], "relaxed_in": "r²SCAN+rVV10", "starting_structure": "a calculated one from the Materials Project"}, "values": {"electronic_permittivity": 8.01, "refractive_index": 2.83, "principal_refractive_indices": [2.674, 2.674, 3.118], "birefringence": 0.445, "reflectance_below_the_gap": 0.228, "electronic_polarisability_Å3_per_formula_unit": 38.1, "electronic_permittivity_tensor": [[7.15, 0, 0], [0, 7.15, 0], [0, 0, 9.72]], "born_charges_e": [{"site": "Sr", "mean": 2.73, "tensor": [[2.99, 0, 0], [0, 2.99, 0], [0, 0, 2.19]]}, {"site": "Ga", "mean": 2.75, "tensor": [[2.27, 0, 0], [0, 2.22, 0], [0, 0, 3.76]]}, {"site": "Te", "mean": -2.06, "tensor": [[-1.87, -0.24, -0.24], [-0.24, -1.87, 0.24], [-0.45, 0.45, -2.43]]}]}, "ground_state": {"method": "r²SCAN+rVV10", "program": "dft", "energy_above_hull_meV_per_atom": 11, "magnetic_order": "none"}, "notes_on_the_results": {"notes": ["Where the gap without exact exchange is narrow or closed, as it is here, HSE06's electronic permittivity can be far off.", "The remaining notes are on the crystal's structure and ground state.", "The crystal lies 11 meV per atom above another structure of this formula, a measured one (COD 1536651) in space group Cccm."]}, "run_times": {"this_property": ["HSE06 single point (7 atoms, 32 k-points): 21 s on 16 vCPUs (Intel Xeon).", "HSE06 DFPT permittivity and Born charges with their ground state (7 atoms, 32 k-points, 192-point k-mesh for the field's response in a reduced basis, 640-point k-mesh for the sum of the electric susceptibility, 2×2×2 k-mesh for the exact exchange in that response): 9.6 min on 32 vCPUs (Intel Xeon).", "Together these used 5.2 vCPU-hours."]}}